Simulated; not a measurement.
{"formula": "Ru2MnSi", "space_group": "Fm-3m", "property": "relaxed structure and ground state", "method": {"name": "HSEsol", "program": "dft", "in_general": "The crystal is relaxed with density functional theory in a plane-wave PAW code, using HSEsol, a hybrid of PBEsol with a quarter of exact exchange at short range, with spin. DFT starts from a learned potential's guess (PET-MAD or PET-OMat) where that lies near the starting structure, and from the starting structure too where the guess goes far. A few collinear magnetic orders are tried wherever a moment survives, and the relaxation keeps the starting symmetry unless such an order lowers it. All this is at 0 K, for perfectly ordered crystals, without zero-point energy, spin–orbit coupling, a Hubbard U or long-range dispersion forces. Here r²SCAN relaxes each crystal first and searches its magnetic orders. HSEsol then relaxes it again on a coarser k-mesh, and its energy is corrected to the usual mesh by the change that r²SCAN shows between the two. In HSE06, where we tested it, that leaves an error of about 2 meV per atom in an insulator, and up to 20 in a metal. Where both functionals give a crystal no moments and a gap of over 0.15 eV, and r²SCAN shows that the coarser mesh displaces its structure, that is corrected in the same way.", "caveats": ["In a magnetic alloy or element, HSEsol has several states of the d orbitals, and one of lower symmetry may lie below this one. In our tests in HSE06 one did in four of eight such metals, by 0.04 to 0.21 eV per atom. Opposed spins can themselves lower the symmetry and reach such a state, so the difference between the two orders may be off by as much.", "HSEsol keeps HSE06's screening length, which HSE06's authors chose partly by its agreement with 13 solids' measured band gaps."]}, "notes": ["In a magnetic alloy or element, HSEsol has several states of the d orbitals, and one of lower symmetry may lie below this one. In our tests in HSE06 one did in four of eight such metals, by 0.04 to 0.21 eV per atom. Opposed spins can themselves lower the symmetry and reach such a state, so the difference between the two orders may be off by as much.", "HSEsol began from r²SCAN's result, and ran on a coarser k-mesh. Its energy is corrected to the usual mesh by the change that r²SCAN shows between the two, which in a metal leaves it uncertain by 5 to 20 meV per atom."], "structure": {"cell": {"a": 5.844}, "sites": [["Ru", "8c", 0.25, 0.25, 0.25], ["Mn", "4a", 0, 0, 0], ["Si", "4b", 0.5, 0.5, 0.5]], "relaxed_in": "HSEsol", "starting_structure": "a calculated one from the Materials Cloud three-dimensional crystals database, as copied in the data set Massive Atomic Diversity", "before_relaxation": {"space_group": "Fm-3m", "cell": {"a": 5.844}, "sites": [["Ru", "8c", 0.25, 0.25, 0.25], ["Mn", "4a", 0, 0, 0], ["Si", "4b", 0.5, 0.5, 0.5]]}}, "values": {"volume_Å3_per_atom": 12.47, "density_g_per_cm3": 9.49, "formation_energy_eV_per_atom": -0.658, "band_gap_eV": 0.0, "magnetic_order": "antiferromagnetic", "net_spin_moment_μB_per_formula_unit": 0.0, "largest_atomic_spin_moment_μB": 3.61}, "notes_on_the_results": {"notes": ["Relaxed Ru₂MnSi: space group Fm-3m, 4 atoms in the primitive cell, 12.47 Å³ per atom, 9.49 g/cm³", "Neighbours: Ru has 4 Si at 2.53 Å, 4 Mn at 2.53 Å and 6 Ru at 2.92 Å. Mn has 8 Ru at 2.53 Å and 6 Si at 2.92 Å. Si has 8 Ru at 2.53 Å and 6 Mn at 2.92 Å.", "Formation energy: −0.658 eV per atom, from hcp Ru (space group P6_3/mmc), antiferromagnetic δ-Mn (space group Im-3m, not its usual form) and Si (space group Fd-3m).", "Magnetism: antiferromagnetic, with no net moment. Spins are opposed in half of the Mn–Mn pairs at 4.13 Å and in all at 5.84 Å. The spins form alternating (111) layers, 3.4 Å apart. The moments within atomic spheres, whose radii are about 0.4 of each atom's shortest bond and so grow with it, are Mn ±3.61 μB. r²SCAN searched the magnetic orders from four collinear starts, and its best with opposed spins was then relaxed in HSEsol, as were parallel spins. In HSEsol it lies 163 meV per Mn below them, give or take 80 on these k-meshes. In r²SCAN itself, the best order with opposed spins lies 79 meV per Mn below parallel spins.", "r²SCAN had relaxed the crystal to 12.72 Å³ per atom.", "Band gap (HSEsol): none, so it is a metal."]}, "run_times": {"this_calculation": ["r²SCAN single point, 12 runs (spin-polarised): from 3 s (4 atoms, 6×6×6 k-mesh) to 12 s (16 atoms, 216 k-points, light settings) on 4 vCPUs (AMD EPYC), summing to 84 s.", "r²SCAN relaxation, 2 runs (4 atoms, spin-polarised): 9 s (9×9×9 k-mesh, 4 steps) and 9 s (16×16×16 k-mesh, 3 steps) on 4 vCPUs.", "r²SCAN relaxation (8 atoms, 392 k-points, spin-polarised, 4 steps): 6 s on 16 vCPUs (AMD EPYC).", "HSEsol single point, 4 runs (spin-polarised): from 37 s (4 atoms, 8×8×8 k-mesh) to 2.2 min (8 atoms, 256 k-points) on 16 vCPUs, summing to 6.5 min.", "HSEsol relaxation, 2 runs (spin-polarised): 5.3 min (4 atoms, 8×8×8 k-mesh, 4 steps) and 7.9 min (8 atoms, 256 k-points, 5 steps) on 16 vCPUs.", "Together these used 5.4 vCPU-hours."]}}